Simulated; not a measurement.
{"formula": "Co3Ga2Ge", "space_group": "Cmmm", "property": "dilute substitutional solute", "of": {"solute": "Ru"}, "method": {"name": "r²SCAN supercell, relaxed in a fixed cell and corrected for its strain", "program": "dft", "known_error": "In pure non-magnetic metals, plain r²SCAN missed 22 measured heats of solution by 0.13 eV on average and up to 0.5, 32 changes of volume by 0.6 Å³ and up to 3.8, with transition metals' the worst, and 18 bindings with a vacancy by 0.07 eV and up to 0.2, and all three heats at saturation were 0.3 to 0.7 eV too high; no compound was checked; no magnet was checked in this functional."}, "notes": ["One atom of Ru took the place of one of Co or Ge or Ga in a ferromagnetic supercell of 72 atoms that repeats every 10.3 Å, and the atoms were relaxed in the fixed cell. Each of four unlike sites was calculated.", "An element's sites are numbered in the order in which the structure lists them.", "The remaining notes are on the crystal's structure and ground state.", "r²SCAN puts the magnetic metals Cr, Fe and Co too low in energy beside many of their compounds, so one that has been made can seem unstable, most of all where that element is among its competing phases.", "r²SCAN can give a metal moments that are too large, or that the real one lacks, and can choose the wrong order."], "values": {"replaces": "Co", "site": ["Co", "2a", 0, 0, 0], "heat_of_solution_from_its_element_eV": -0.36, "chemical_potential_of_the_replaced_atom_for_that_heat_from_its_element_eV": -0.14, "heat_of_solution_at_saturation_eV": 0.34, "change_of_volume_Å3_per_solute_atom": 4.2, "solute_moment_μB": -0.2}, "structure": {"cell": {"a": 4.045, "b": 12.151, "c": 2.857}, "sites": [["Co", "2a", 0, 0, 0], ["Co", "4i", 0, 0.3396, 0], ["Ga", "4j", 0, 0.1706, 0.5], ["Ge", "2c", 0.5, 0, 0.5]], "relaxed_in": "r²SCAN", "starting_structure": "a calculated one from the Alexandria database"}, "ground_state": {"method": "r²SCAN", "program": "dft", "energy_above_hull_meV_per_atom": 56, "magnetic_order": "ferromagnetic"}, "notes_on_the_results": {"notes": ["Its heat of solution on Co1 is −0.36 eV, counted from hcp Ru (space group P6_3/mmc), so dissolving it gives off heat. By these energies the host lies above a mixture of other phases, and so can't grow in equilibrium. The conditions that those would set stand in for its growth, and of them the one that favours the solute most is taken, with a chemical potential, counted from the element at 0 K, of −0.14 eV for Co, in equilibrium with solid CoGa from the Materials Project and solid CoGa₂ (structure by analogy). The heat would be −0.34 eV on Co2, −0.21 eV on Ge and 0.12 eV on Ga, in the growth that favours each. So those differences needn't be site preferences. The Ru prefers the site of Co1 to that of Ge by 0.30 eV where the host is grown poorest in Co, and the site of Co1 to that of Ge by 0.01 eV where it is poorest in Ge or Ga. At saturation the heat on Co1 is 0.34 eV, with chemical potentials, counted from the elements at 0 K, of −0.56 eV for Ru and 0.00 eV for Co, in equilibrium with elemental Co, solid CoGa from the Materials Project and solid RuGa₂ from the Materials Project. The higher the heat at saturation, the less dissolves. The host lies 56 meV per atom above its competing phases of other formulas, and is taken as level with them for the chemical potentials, which is a convention: setting them by the host and some of those phases could move a heat by many times that much.", "With the Ru on Co1, relaxing moves the nearest atoms: 4 Ge by 0.05 Å outwards; 4 Ga by 0.04 Å outwards; 6 Co by 0.01 Å outwards. The Ru stays on the site, and as nearest neighbours has 4 Ge at 2.53 Å, 4 Ga at 2.56 Å and 6 Co at 2.83 to 2.86 Å. By the cell's stress and the host's bulk modulus, each atom of Ru would swell the crystal by 4.2 Å³, or 36% of a mean atom's volume. The Ru has a moment of 0.20 μB, against the host's. It changes the crystal's net moment by −1.12 μB.", "On Co2 the Ru would change the volume by +4.4 Å³, has a moment of 0.19 μB against the host's, and has 2 Ge at 2.47 Å, 6 Ga at 2.54 Å and 6 Co at 2.83 to 2.96 Å. On Ge it would change the volume by +3.2 Å³, has a moment of 1.59 μB along the host's, and has 8 Co at 2.51 to 2.54 Å, 2 Ge at 2.81 Å and 4 Ga at 2.83 Å. On Ga it would change the volume by +3.8 Å³, has a moment of 1.64 μB along the host's, and has 8 Co at 2.53 Å, 4 Ga at 2.78 to 2.84 Å and 2 Ge at 2.85 Å.", "No site between the atoms was calculated. Each cell was relaxed again after the Ru had been pushed 0.3 Å off its place, so that no symmetry could hold it. That gained no more than 0.02 eV. A lower form may still have been missed. Zero-point motion and the entropy of vibrations are left out."]}, "run_times": {"this_property": ["Choice of a supercell: 3 s on 16 vCPUs (Intel Xeon).", "r²SCAN single point, 15 runs (spin-polarised): from 13 s (6 atoms, 2,304 k-points) to 7.7 min (72 atoms, 192 k-points) on 16 vCPUs, summing to 39 min.", "r²SCAN relaxation in a fixed cell, 12 runs (72 atoms, 3×3×3 k-mesh, spin-polarised): from 63 s (4 steps) to 5.8 min (5 steps) on 16 vCPUs, summing to 36 min.", "Together these used 20 vCPU-hours.", "Its runs, timed or not, include those on the perfect crystal, but not any shared ones behind its elements' energies and its competing phases."]}}